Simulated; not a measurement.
{"series": "H on F's site in different crystals", "what_changes": "the host, in order of its band gap", "about": "These values are gathered from the members' own records, and the series may have further members that aren't given here. A pair of members is compared in the methods that have both. The methods disagree on it if two put it in opposite orders, each by more than any stated margin, and it's otherwise too close to tell if one is within that margin. Signs are counted likewise. A percentage is null where the mean size is within the margin. Agreement between methods doesn't show that they're right.", "quantities": [{"quantity": "the donor level, at which it stops being positive, in eV below the conduction-band bottom", "methods_and_checks": ["Each member is one guest atom in a supercell at one k-point, corrected for the cell's size, and usually by a larger cell in r²SCAN, which in narrow gaps has four. With VASP its structures were searched for in PBEsol and relaxed in r²SCAN, with rVV10 where that is named. The hybrids HSE06 and DD-RSH-CAM, in our DFT code, start mainly from those and from each other's, and r²SCAN's levels are set against HSE06's band edges, so the three aren't independent. Spin–orbit coupling is left out. Where an element has several sites, members may be on different ones. A value that isn't settled is left out, and the members' own records have further doubts. On 104 measured levels r²SCAN was 14% of the gap off on average, which passed our mark. It missed on 3d metals on a site and in Ge. On 105 measured levels HSE06 was 13% of the gap off on average, which passed our mark. It missed on 3d metals on a site, on interstitials and in Ge. On 98 measured levels DD-RSH-CAM was 16% of the gap off on average, which passed our mark. It missed on 3d metals on a site, on interstitials, in Ge, on single acceptors, on interstitial hydrogen and on 3d metals. The tests of the method as it's run here weren't blind: the calculation, and our rules for which values count, were refined after results on those cases had been seen, though nothing was fitted to them. In earlier blind tests against measurement, all three passed our mark on hydrogen and missed it on single donors, and r²SCAN passed it on 3d metals and missed it on single acceptors. A level in the gap is never negative, so the tally of signs says nothing here."], "members": [{"member": "YOF (R-3m)", "note": "It is (+2/0) in each method.", "r²SCAN": 3.6, "HSE06": 3.42, "DD-RSH-CAM": 4.02}, {"member": "CaF2 (Fm-3m)", "note": "It is (+2/0) in each method.", "r²SCAN": 5.05, "HSE06": 4.79, "DD-RSH-CAM": 5.85}, {"member": "MgF2 (P4_2/mnm)", "note": "It is (+2/0) in each method.", "r²SCAN": 5.49, "HSE06": 5.31, "DD-RSH-CAM": 6.67}, {"member": "YF3 (Pnma)", "note": "It is (+2/0) in each method.", "r²SCAN": 5.5, "HSE06": 5.27, "DD-RSH-CAM": 6.14}, {"member": "AlF3 (R-3c)", "note": "It is (+2/0) in each method.", "r²SCAN": 6.19, "HSE06": 6.08, "DD-RSH-CAM": 7.81}], "agreement": {"margin": 0.05, "all methods": {"on_each_member's_sign": {"agree": 5, "disagree": 0}, "on_each_pair's_order": {"agree": 9, "disagree": 0, "too_close_to_tell": 1}}, "HSE06 against r²SCAN": {"on_each_member's_sign": {"agree": 5, "disagree": 0}, "on_each_pair's_order": {"agree": 9, "disagree": 0, "too_close_to_tell": 1}, "mean_difference": -0.192, "mean_absolute_difference_as_percent_of_the_mean_size": 3.7, "mean_absolute_difference_in_changes_between_members_as_percent_of_their_mean_size": 6.2}, "DD-RSH-CAM against r²SCAN": {"on_each_member's_sign": {"agree": 5, "disagree": 0}, "on_each_pair's_order": {"agree": 9, "disagree": 0, "too_close_to_tell": 1}, "mean_difference": 0.932, "mean_absolute_difference_as_percent_of_the_mean_size": 18.0, "mean_absolute_difference_in_changes_between_members_as_percent_of_their_mean_size": 52.2}}}, {"quantity": "the acceptor level, at which it turns negative, in eV above the valence-band top", "methods_and_checks": ["Each member is one guest atom in a supercell at one k-point, corrected for the cell's size, and usually by a larger cell in r²SCAN, which in narrow gaps has four. With VASP its structures were searched for in PBEsol and relaxed in r²SCAN, with rVV10 where that is named. The hybrids HSE06 and DD-RSH-CAM, in our DFT code, start mainly from those and from each other's, and r²SCAN's levels are set against HSE06's band edges, so the three aren't independent. Spin–orbit coupling is left out. Where an element has several sites, members may be on different ones. A value that isn't settled is left out, and the members' own records have further doubts. On 104 measured levels r²SCAN was 14% of the gap off on average, which passed our mark. It missed on 3d metals on a site and in Ge. On 105 measured levels HSE06 was 13% of the gap off on average, which passed our mark. It missed on 3d metals on a site, on interstitials and in Ge. On 98 measured levels DD-RSH-CAM was 16% of the gap off on average, which passed our mark. It missed on 3d metals on a site, on interstitials, in Ge, on single acceptors, on interstitial hydrogen and on 3d metals. The tests of the method as it's run here weren't blind: the calculation, and our rules for which values count, were refined after results on those cases had been seen, though nothing was fitted to them. In earlier blind tests against measurement, all three passed our mark on hydrogen and missed it on single donors, and r²SCAN passed it on 3d metals and missed it on single acceptors. A level in the gap is never negative, so the tally of signs says nothing here."], "members": [{"member": "YOF (R-3m)", "r²SCAN": 6.09, "HSE06": 6.16, "DD-RSH-CAM": 7.45}, {"member": "CaF2 (Fm-3m)", "note": "It is (0/−2) in each method.", "r²SCAN": 9.43, "HSE06": 9.43, "DD-RSH-CAM": 12.34}, {"member": "MgF2 (P4_2/mnm)", "note": "None was found in each method."}, {"member": "YF3 (Pnma)", "note": "It is (0/−2) in HSE06 and DD-RSH-CAM.", "r²SCAN": 9.42, "HSE06": 9.47, "DD-RSH-CAM": 11.94}, {"member": "AlF3 (R-3c)", "note": "None was found in each method."}], "agreement": {"margin": 0.05, "all methods": {"on_each_member's_sign": {"agree": 3, "disagree": 0}, "on_each_pair's_order": {"agree": 2, "disagree": 0, "too_close_to_tell": 1}}, "HSE06 against r²SCAN": {"on_each_member's_sign": {"agree": 3, "disagree": 0}, "on_each_pair's_order": {"agree": 2, "disagree": 0, "too_close_to_tell": 1}, "mean_difference": 0.04, "mean_absolute_difference_as_percent_of_the_mean_size": 0.5, "mean_absolute_difference_in_changes_between_members_as_percent_of_their_mean_size": 2.1}, "DD-RSH-CAM against r²SCAN": {"on_each_member's_sign": {"agree": 3, "disagree": 0}, "on_each_pair's_order": {"agree": 2, "disagree": 0, "too_close_to_tell": 1}, "mean_difference": 2.26, "mean_absolute_difference_as_percent_of_the_mean_size": 27.2, "mean_absolute_difference_in_changes_between_members_as_percent_of_their_mean_size": 46.4}}}, {"quantity": "formation energy from the elements at 0 K, with the Fermi level in mid-gap, in eV", "methods_and_checks": ["The guest comes from its element at 0 K, and any atom that it replaces returns to its own, so no compound limits their chemical potentials. The Fermi level is in the middle of HSE06's gap, and each method has its own lowest charge there. The elements have r²SCAN's structures and magnetic orders in each method, but for weak moments and moves worth under 0.05 eV, and any change that r²SCAN found in a larger supercell is added in each. Unless it's noted otherwise, the r²SCAN and rev-vdW-DF2 values are VASP's, shifted by our DFT code's difference from it on single points in r²SCAN. The HSE06 value comes from the same code and supercells as its levels, with no dispersion forces. The rev-vdW-DF2 value comes from single points in VASP on r²SCAN's structures and spins, at each charge within 0.5 eV of the lowest in r²SCAN. HSE06's and rev-vdW-DF2's formation energies haven't been checked against measurements."], "members": [{"member": "YOF (R-3m)", "r²SCAN": 5.23, "HSE06": 5.04, "rev-vdW-DF2": 5.03}, {"member": "CaF2 (Fm-3m)", "r²SCAN": 5.42, "HSE06": 5.26, "rev-vdW-DF2": 5.24}, {"member": "MgF2 (P4_2/mnm)", "r²SCAN": 5.45, "HSE06": 5.29, "rev-vdW-DF2": 5.22}, {"member": "YF3 (Pnma)", "r²SCAN": 5.27, "HSE06": 5.08, "rev-vdW-DF2": 5.06}, {"member": "AlF3 (R-3c)", "r²SCAN": 5.24, "HSE06": 5.07, "rev-vdW-DF2": 4.96}], "agreement": {"margin": 0.1, "all methods": {"on_each_member's_sign": {"agree": 5, "disagree": 0}, "on_each_pair's_order": {"agree": 6, "disagree": 0, "too_close_to_tell": 4}}, "HSE06 against r²SCAN": {"on_each_member's_sign": {"agree": 5, "disagree": 0}, "on_each_pair's_order": {"agree": 6, "disagree": 0, "too_close_to_tell": 4}, "mean_difference": -0.174, "mean_absolute_difference_as_percent_of_the_mean_size": 3.3, "mean_absolute_difference_in_changes_between_members_as_percent_of_their_mean_size": 14.5}, "rev-vdW-DF2 against r²SCAN": {"on_each_member's_sign": {"agree": 5, "disagree": 0}, "on_each_pair's_order": {"agree": 6, "disagree": 0, "too_close_to_tell": 4}, "mean_difference": -0.22, "mean_absolute_difference_as_percent_of_the_mean_size": 4.1, "mean_absolute_difference_in_changes_between_members_as_percent_of_their_mean_size": 37.1}}}]}